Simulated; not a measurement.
{"formula": "NbMoIrPt", "space_group": "Pmmm", "property": "Mössbauer parameters", "of": {"nucleus": "193Ir"}, "method": {"name": "r²SCAN", "program": "dft", "known_error": "These runs use's own PAW data, which differ from the ground state's."}, "notes": ["Spin–orbit coupling is left out, which can move the gradients at and beside Ir and Pt. In our tests it moved some heavy elements' by next to nothing, and Bi's in Bi₂Se₃ by over half."], "values": {"sites": {"Ir": {"isomer_shift_mm_per_s": 0.87, "quadrupole_splitting_mm_per_s": -0.93, "Vzz_1e21_V_per_m2": -6.0, "asymmetry": 0.2, "Vzz_axis": "along c"}}}, "structure": {"cell": {"a": 3.926, "b": 3.928, "c": 3.998}, "sites": [["Nb", "1a", 0, 0, 0], ["Mo", "1f", 0.5, 0.5, 0], ["Ir", "1d", 0.5, 0, 0.5], ["Pt", "1g", 0, 0.5, 0.5]], "relaxed_in": "r²SCAN", "starting_structure": "a calculated one from the Alexandria database"}, "ground_state": {"method": "r²SCAN", "program": "dft", "energy_above_hull_meV_per_atom": 15, "magnetic_order": "none"}, "notes_on_the_results": {"notes": ["The parameters are for atoms at rest. Velocities are for the γ ray of 73 keV. The splitting has the sign of eQVzz, for the ground level's tabulated quadrupole moment Q of +751 mb (Stone, IAEA, INDC(NDS)-0833, 2021).", "By Löwdin's projections in the DFT code, Ir's d orbitals hold 7.90 electrons, and dxy + dx²−y² − (dxz + dyz)/2 − dz² is 0.00, with z along the axis of Vzz. These counts move charge from anions to cations, so they compare only between sites with like neighbours, and to about 0.03 electron. A positive imbalance makes Vzz more positive, but uneven p orbitals, which aren't counted, often outweigh it.", "The isomer shift is against Ir metal, from the density at the nucleus by a straight line that is fitted to the measured shifts of 7 sites. So few sites make the known error itself unsure, and five of them are complex ions, which we calculated in salts of our own choice."]}, "run_times": {"this_property": ["r²SCAN single point with electric field gradients (4 atoms, 16,000 k-points): 2.0 min on 4 vCPUs (Intel Xeon).", "r²SCAN single point with electric field gradients on a coarser k-mesh as a check (4 atoms, 6,300 k-points): 70 s on 4 vCPUs (Intel Xeon).", "r²SCAN single point (4 atoms, 3,380 k-points): 39 s on 4 vCPUs (AMD EPYC).", "Together these used 15 vCPU-minutes."]}}